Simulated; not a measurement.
{"subject": "Segregation of C as an interstitial to the coincidence interface of RuAl(110) with Ta-terminated WC-type TaN(0001)", "series": ["Guests as interstitials at the coincidence interface of RuAl(110) with Ta-terminated WC-type TaN(0001), in which the guest changes", "C as an interstitial at the interfaces of RuAl (CsCl type), in which the other material or the faces that meet changes"], "method": "Plane-wave PAW r²SCAN, at a cutoff of 510 eV, with no spin–orbit coupling, zero-point energy or entropy. The periodic cell has 284 sites and one guest for every 1.51 nm² of the interface, 10.3 Å from its images. Its size is fixed, and its second interface, whose atoms are held, is 13.0 Å away across the RuAl. The learned potential PET-MAD proposed forms at the interface from 66 starts. r²SCAN relaxed 6 of those forms, mostly the likeliest to be lowest. The perfect crystal, in a cell of 128 sites, was searched likewise. Throughout, the perfect crystal included, the guest is an added atom. It may prefer another sort of site, which isn't compared here. A guest beside a vacancy wasn't tried, and a large one may lie lower there. Nor was it tried on the sites of the TaN or inside that, where it may lie lower. Relaxations ran to 0.015 eV/Å, looser than the program's default, on 3 k-points with a Gaussian smearing of 0.25 eV. Each energy is a single point on 18 k-points, at a smearing of 0.15 eV, with a search for lower electronic states, extrapolated to no smearing. In those the program solves a few k-points and interpolates to the rest, which isn't its default, and the search's trials take a coarser mesh. The other cells' meshes are about as dense. The other methods are such single points on r²SCAN's lowest structures, scaled to their own volume of RuAl: PBEsol (480 eV, lengths × 0.9975) and RPBE (480 eV, lengths × 1.0131). Neighbours are an element's atoms up to 1.25 times as far as its nearest. A segregation energy is a form's energy less that of the guest's lowest form in the perfect crystal, so a negative one means that the interface binds it. Whether the guest would dissolve or precipitate isn't tested.", "known_errors": "In our tests on 6 cases at interfaces, twice the area moved the lowest segregation energy by 0.04 eV on average (8% of the mean size, and at most 0.11 eV), and the change in the work of separation by 0.07 eV on average (8% of the mean size, and at most 0.18 eV). Harder searches on other potentials found a form over 0.05 eV lower, in the bulk or at the interface, in none of 20 random cases, and on the faces in 4 of 20. None of those tests had a compound wire or SiO2. An added guest in a conducting compound has many forms. ", "lab_check": "Too few measurements could be compared to pass or fail our segregation energies at interfaces. Against the only one, a loosely measured enthalpy at Al's interface with Al₂O₃, r²SCAN bound the guest too weakly, by 57% of the measured size.", "clean_interface": {"method": "r²SCAN", "surface_cells_of_wire_and_partner": [6, 10], "angle_between_their_shortest_lattice_vectors_deg": 24.7, "wire_strain_percent": 0, "partner_principal_strains_percent": [1.6, -0.5], "wire_thickness_A": 13.0, "partner_thickness_A": 11.1, "wire_atoms_in_a_full_layer": 24, "wire_atoms_added_at_the_interface": 0, "wires_outer_layers": [{"atoms": 24, "spacing_from_the_partners_first_layer_A": 2.37}], "pairs_across_the_interface": {"Al-N": {"shortest_A": 3.94}, "Al-Ta": {"shortest_A": 2.65, "within_3.49_A": {"pairs_per_nm2": 17.2, "mean_A": 2.93}}, "Ru-N": {"shortest_A": 3.7}, "Ru-Ta": {"shortest_A": 2.45, "within_3.79_A": {"pairs_per_nm2": 31.8, "mean_A": 3.04}}}, "work_of_separation_J_m2": 5.07, "work_of_parting_one_layer_within_the_wire_J_m2": 4.23, "found_by": "learned potentials' searches over translations and the number of the wire's formula units, with the lowest forms relaxed in r²SCAN. The orientation and termination were chosen, and the interface was kept sharp."}, "in_the_perfect_crystal": [{"form": "interstitial", "r²SCAN": {"nearest_site_of_the_clean_cell_A": 1.49, "guest_to_neighbours_A": {"Al": [1.93, 1.93], "Ru": [2.02, 2.02, 2.02, 2.02]}, "guest_Voronoi_volume_A3": 7.9, "largest_move_of_the_host_A": 0.44, "guest_Bader_charge_e": -1.61}}, {"form": "interstitial", "r²SCAN": {"nearest_site_of_the_clean_cell_A": 1.49, "guest_to_neighbours_A": {"Ru": [1.78, 1.78], "Al": [2.2, 2.2, 2.2, 2.2]}, "guest_Voronoi_volume_A3": 8.6, "largest_move_of_the_host_A": 0.29, "guest_Bader_charge_e": -1.57, "above_the_lowest_eV": 1.33}}], "at_the_interface": [{"form": "interstitial, on the plane", "such_places_per_nm2": 1.32, "r²SCAN": {"nearest_site_of_the_clean_cell_A": 1.59, "guest_to_neighbours_A": {"Ru": [1.94, 2.21], "Al": [1.98], "Ta": [2.06, 2.12, 2.31]}, "guest_Voronoi_volume_A3": 9.5, "largest_move_of_the_host_A": 0.35, "guest_Bader_charge_e": -1.75, "segregation_energy_eV": -1.26}}, {"form": "interstitial, on the plane", "such_places_per_nm2": 1.32, "r²SCAN": {"nearest_site_of_the_clean_cell_A": 1.56, "guest_to_neighbours_A": {"Ru": [1.97, 2.11], "Al": [2.05], "Ta": [2.06, 2.2, 2.21]}, "guest_Voronoi_volume_A3": 9.6, "largest_move_of_the_host_A": 0.41, "guest_Bader_charge_e": -1.69, "segregation_energy_eV": -1.13}}, {"form": "interstitial, on the plane", "such_places_per_nm2": 1.32, "r²SCAN": {"nearest_site_of_the_clean_cell_A": 1.74, "guest_to_neighbours_A": {"Ru": [1.94, 2.18], "Al": [1.99], "Ta": [2.04, 2.16, 2.31]}, "guest_Voronoi_volume_A3": 9.6, "largest_move_of_the_host_A": 0.21, "guest_Bader_charge_e": -1.83, "segregation_energy_eV": -1.1}}, {"form": "interstitial, on the plane", "such_places_per_nm2": 1.32, "r²SCAN": {"nearest_site_of_the_clean_cell_A": 1.66, "guest_to_neighbours_A": {"Ru": [1.95, 2.09], "Ta": [2.03, 2.21, 2.29], "Al": [2.07]}, "guest_Voronoi_volume_A3": 9.7, "largest_move_of_the_host_A": 0.29, "guest_Bader_charge_e": -1.76, "segregation_energy_eV": -0.98}}, {"form": "interstitial, on the plane", "such_places_per_nm2": 1.32, "r²SCAN": {"nearest_site_of_the_clean_cell_A": 1.87, "guest_to_neighbours_A": {"Al": [2.0, 2.09], "Ta": [2.14, 2.15, 2.24], "Ru": [2.27, 2.41]}, "guest_Voronoi_volume_A3": 9.5, "largest_move_of_the_host_A": 0.14, "guest_Bader_charge_e": -2.06, "segregation_energy_eV": -0.87}}, {"form": "interstitial, on the plane", "such_places_per_nm2": 1.32, "r²SCAN": {"nearest_site_of_the_clean_cell_A": 1.66, "guest_to_neighbours_A": {"Al": [1.96, 2.18], "Ta": [2.04, 2.23, 2.27], "Ru": [2.25, 2.32]}, "guest_Voronoi_volume_A3": 9.3, "largest_move_of_the_host_A": 0.32, "guest_Bader_charge_e": -2.05, "segregation_energy_eV": -0.78}}], "lowest_form": {"segregation_energy_eV": {"r²SCAN": -1.26, "PBEsol": -1.29, "RPBE": -1.23}, "agreement": "The methods agree on the sign. In r²SCAN, PBEsol and RPBE the interface binds the guest. They span 0.06 eV, or 5% of the largest."}, "cohesion": {"method": "The cell is parted between its two materials by 13 Å of vacuum, with a dipole correction, and relaxed. The change in the work of separation is the guest's energy on the faces less that in its lowest form at the interface (Rice and Wang's measure), so a positive one strengthens it and a negative one embrittles it. This is ideal brittle parting, with no plasticity, and it matters only as far as the guest gathers there. r²SCAN relaxed 5 of the potential's forms on the faces. The two materials stay joined at the cell's second interface.", "lab_check": "This sort missed its lab check, of the sign of a guest's effect on adhesion. With the guest in the lowest form that counted on either face, r²SCAN (in some cases r²SCAN+rVV10) had the right sign in 12 of 13 cases where it lowers a measured adhesion, and in 6 of 11 where it raises one (3 of 11 before we found values on oxides' faces unsound, and stopped counting them). With the guest kept on the wire's face those were 9 of 13 and 9 of 11. Most of the measurements are loose, and a bare face can be far more reactive than a real one.", "doubts": ["Some of these results are doubtful; see the notes after them."], "with_the_guest_on_the_face_of_the_wire": {"form": "added, 1.1 Å beyond the outermost plane of the face of RuAl", "r²SCAN": {"guest_to_neighbours_A": {"Ru": [1.84, 1.84], "Al": [2.43, 2.46]}, "largest_move_of_the_host_A": 0.07, "guest_Bader_charge_e": -0.86, "change_in_work_function_eV": 0.11, "segregation_energy_eV": -1.04}, "change_in_work_of_separation_eV_per_guest": {"r²SCAN": 0.21, "PBEsol": 0.29, "RPBE": 0.17}, "at_this_coverage": {"r²SCAN": {"J_m2": 0.02, "percent_of_the_clean_work": 0.4}}, "agreement": "The methods agree on the sign. In r²SCAN, PBEsol and RPBE it raises the work of this parting, which may not be the easiest. They span 0.12 eV, or 41% of the largest."}, "with_the_guest_on_the_face_of_the_other_material": {"form": "added, 1.1 Å beyond the outermost plane of the face of TaN", "r²SCAN": {"guest_to_neighbours_A": {"Ta": [2.05, 2.05, 2.06]}, "largest_move_of_the_host_A": 0.09, "guest_Bader_charge_e": -1.6, "change_in_work_function_eV": -0.03, "segregation_energy_eV": -1.75}, "change_in_work_of_separation_eV_per_guest": {"r²SCAN": -0.49, "PBEsol": -0.02, "RPBE": -0.41}, "at_this_coverage": {"r²SCAN": {"J_m2": -0.05, "percent_of_the_clean_work": -1.0}}, "agreement": "In r²SCAN and RPBE it lowers the work of this parting, which may not be the easiest. In PBEsol the value is within 0.05 eV of zero. They span 0.47 eV, or 96% of the largest.", "on_another_form": "In PBEsol the change is that of another of r²SCAN's forms there, which lies lower in that method."}, "notes_on_the_results": {"doubts": ["A form on the faces that relaxed about 0.8 eV lower isn't counted, since in it the guest has sunk into the other material, or displaced one of its atoms.", "In r²SCAN, on the faces, the cell without the guest is magnetic, which may be an artefact.", "The clean RuAl parts more easily within itself, so this isn't where the joint would break, and its own atoms may also gain by staying on the other face."]}}, "structure": {"about": "The lowest form at the interface, relaxed in r²SCAN, in Å, from the guest outwards. The interface is normal to z.", "cell": [[5.965, 8.436, 0.0], [-11.931, 8.436, 0.0], [0.605, -0.431, 24.019]], "atoms": "C 0.00 0.00 0.00; Ru 1.20 1.00 -1.16; Al -0.36 -1.33 -1.42; Ta -0.79 -1.41 1.28; Ta -0.46 1.58 1.34; Ru -1.77 0.95 -0.92; Ta 1.91 -0.07 1.30; N 0.23 0.03 2.79; Al 2.57 -1.39 -1.15; Al -0.30 3.07 -1.16; Al -0.33 0.89 -3.28; Ta -3.18 0.32 1.30; Ru 1.18 -1.23 -3.26; Al -3.30 -1.18 -1.17; Ru 0.91 -3.45 -0.99; Ta 1.69 -3.04 1.30; Ta 2.21 2.85 1.23; N -2.17 1.70 2.76; N -2.47 -1.24 2.76; Ru -1.86 -1.18 -3.28; Ru -1.94 -3.36 -0.92; N -0.04 -2.93 2.75; Ru 3.87 0.83 -1.04; N 0.53 2.99 2.75; N 2.62 -1.64 2.79; N 2.92 1.30 2.73; Al 2.62 3.10 -1.42; Al 2.62 0.92 -3.35; Ta -0.77 -1.38 4.17; Ta -0.47 1.58 4.18; Ta -2.89 3.23 1.25; Ta -3.42 -2.66 1.27; Ta 1.92 -0.11 4.18; Ta -0.99 -4.33 1.30; Ru 1.11 3.05 -3.31; Al -0.39 -3.32 -3.29; Al -3.26 3.08 -1.38; Al -3.29 0.96 -3.23; Ta -0.17 4.55 1.28; Ta 4.25 -1.76 1.29; Ru -1.75 3.03 -3.27; Ru -4.68 0.96 -0.92; Ta 4.65 1.19 1.28; Ta -3.17 0.30 4.17; Al 2.64 -3.33 -3.17; Ru 4.12 -1.20 -3.20; Ru 1.14 5.21 -0.93; Ru 4.21 -3.32 -0.87; Ta 1.62 -3.07 4.18; Ta 2.22 2.84 4.15; Al -0.34 -1.20 -5.39; Ru -1.74 5.19 -0.92; Ru 1.14 0.91 -5.39; N -4.87 0.43 2.75; N 0.23 0.03 5.60; N -2.74 -4.18 2.73; Al -3.32 -3.31 -3.25; N -1.89 4.65 2.74; Ru -1.83 0.92 -5.36; Al -0.45 -5.60 -1.15; Al 5.63 -1.18 -1.18; N 2.31 -4.63 2.78; Ru -4.75 -1.17 -3.28; N 5.29 -0.40 2.77; Ta -2.88 3.24 4.16; Ta -3.46 -2.64 4.16; Ta -5.62 1.89 1.30; Ta -5.86 -0.98 1.24; Ru 4.16 3.00 -3.27; Ta -1.06 -4.33 4.17; Al 2.65 -1.19 -5.38; Al -0.31 5.19 -3.23; Al 2.67 -5.41 -1.18; Ta -0.18 4.52 4.17; Al -0.34 3.03 -5.43; N -2.46 -1.23 5.61; N -2.17 1.71 5.61; Ta 4.29 -1.81 4.19; Ta 1.30 -5.99 1.30; N -4.59 3.36 2.74; Ta 4.60 1.15 4.17; N -0.07 -2.93 5.61; N -5.15 -2.52 2.73; N 0.53 2.99 5.60; Ru 1.15 -3.30 -5.34; Ta 3.98 -4.82 1.29; Ru 1.14 -5.42 -3.19; N 2.61 -1.67 5.62; N 2.91 1.30 5.60; Al -3.32 -1.19 -5.42; Al -6.25 -1.13 -1.39; N -0.36 -5.87 2.79; Al 5.62 0.89 -3.18; Ru -4.79 3.07 -3.24; Ru -1.84 -3.30 -5.37; N 4.94 -3.37 2.77; Al 2.64 3.03 -5.40; Ta -2.64 6.10 1.30; Ru 4.14 0.92 -5.36; Al -3.25 5.16 -3.25; Al -3.31 3.05 -5.36; Al -6.15 3.18 -1.15; Ru -4.56 5.27 -0.99; Al -6.23 0.95 -3.25; Ta 6.95 -0.60 1.29; Ta -0.75 -1.37 7.04; Ta -0.46 1.59 7.04; Ru -4.79 0.94 -5.33; Ta -5.57 1.97 4.18; Al 5.65 -3.26 -3.15; Ta -5.86 -0.98 4.16; Ru 7.18 0.91 -0.87; Ta 1.92 -0.11 7.04; Ta -5.37 4.89 1.29; N -4.85 0.43 5.62; Ta 1.31 -6.04 4.19; Ru 4.14 -3.28 -5.29; Ta 3.98 -4.79 4.19; N -2.76 -4.19 5.59; Ru 1.15 5.14 -5.36; Ru 4.17 -5.38 -3.19; N -1.87 4.65 5.62; Al -0.35 0.91 -7.48; Ru -1.81 5.15 -5.33; Al -0.33 -5.41 -5.38; N 2.30 -4.64 5.63; Ru -7.53 1.05 -0.99; Ru 1.15 -1.19 -7.51; N 5.28 -0.42 5.62; Ta -3.14 0.31 7.06; Ru -1.84 -1.20 -7.51; Al 5.63 -1.17 -5.32; Ta 1.61 -3.09 7.06; Ta -2.58 6.19 4.18; Ta 2.23 2.85 7.03; Ru 7.15 -1.16 -3.19; N -4.56 3.38 5.62; Al 2.64 0.92 -7.50; N -5.15 -2.51 5.60; Al 2.64 -5.39 -5.32; N -7.28 2.07 2.77; N -7.57 -0.86 2.74; N -4.31 6.29 2.77; Al -3.18 7.41 -1.14; Ta 6.96 -0.57 4.19; N -0.38 -5.89 5.62; Ru 1.15 3.02 -7.51; Al -0.35 -3.30 -7.49; Ru -1.82 7.29 -3.24; Al -3.34 0.91 -7.45; N 4.98 -3.38 5.63; Ta -3.44 -2.63 7.03; Ru -1.86 3.03 -7.48; Ta -2.86 3.26 7.06; N 1.96 -7.60 2.77; Ta -5.27 4.91 4.19; Ta -1.06 -4.33 7.04; Al -6.30 -1.17 -5.36; Ta -0.16 4.53 7.06; N 0.26 0.06 8.42; Ta 4.28 -1.84 7.07; Ta -8.35 0.66 1.30; Ta 4.59 1.13 7.05; Al 2.64 -3.28 -7.42; Al 2.67 -7.47 -3.15; Ru 4.14 -1.17 -7.47; Al -6.30 3.05 -5.34; Al -3.33 -3.31 -7.47; Ru -4.82 5.16 -5.29; N -2.41 -1.22 8.46; N -2.12 1.73 8.47; Ru 7.13 0.94 -5.29; N -0.06 -2.92 8.45; Ru -4.84 -1.19 -7.48; N 0.58 3.00 8.46; N 2.57 -1.68 8.47; N 2.92 1.30 8.45; Al -0.35 5.13 -7.45; Ru 4.13 3.03 -7.51; Ta -5.55 1.97 7.07; Ta -5.84 -0.96 7.06; Ru 1.15 -5.39 -7.47; Ta -8.25 0.69 4.19; Al 5.63 0.94 -7.42; Ru -4.82 3.04 -7.45; Ta 1.30 -6.05 7.07; Ta 3.99 -4.79 7.07; N -7.54 -0.84 5.62; Ru -7.80 0.95 -5.29; Al -3.34 5.15 -7.37; Al -3.32 7.27 -5.34; N 2.00 -7.60 5.63; N 4.68 -6.34 5.63; Al -0.37 -1.22 -9.65; Ta -2.57 6.19 7.07; Ru 1.11 0.91 -9.63; N 7.66 -2.12 5.63; Al -6.32 0.94 -7.38; N -4.83 0.44 8.48; N -2.73 -4.16 8.42; Ru -1.86 0.88 -9.58; N -1.84 4.66 8.48; Al 5.63 -3.28 -7.40; Ta 6.97 -0.57 7.07; N 2.27 -4.67 8.48; N 5.25 -0.46 8.48; Al -0.43 3.01 -9.55; Ta -0.68 -1.32 9.92; Ta -0.37 1.63 9.90; Al 2.65 -1.14 -9.63; Ru 4.13 -5.38 -7.44; Ta 1.90 -0.07 9.93; N -5.10 -2.49 8.47; Ru 1.17 -3.27 -9.60; N -4.54 3.37 8.50; Al -3.41 -1.21 -9.55; N -0.42 -5.90 8.47; Ta 6.67 -3.52 7.09; Ru -1.88 -3.31 -9.63; Ru 7.12 -1.16 -7.44; N 4.97 -3.39 8.51; Al 2.62 3.00 -9.65; Ta -3.10 0.33 9.97; Ru 4.15 0.95 -9.60; Ta 1.60 -3.13 9.94; Ru -1.84 7.26 -7.45; Al -3.37 2.99 -9.58; Ta 2.30 2.90 9.92; Ru -4.90 0.92 -9.52; Ta -3.35 -2.58 9.90; Ta -2.79 3.24 9.94; Al 2.64 -7.50 -7.40; Ta -1.08 -4.29 9.93; Ru 4.12 -3.25 -9.53; Ru 1.12 5.09 -9.58; Ta 4.19 -1.87 9.95; Ta -0.12 4.55 9.97; Ru -1.92 5.14 -9.52; Ta 4.58 1.09 9.94; Al -0.33 -5.36 -9.63; Ta 3.69 -7.74 7.09; Al 5.68 -1.16 -9.53; Al 2.69 -5.38 -9.53; N -7.52 -0.85 8.50; Ta -5.78 -0.98 9.94; Al -6.35 -1.23 -9.58; Ta -5.53 1.99 9.96; N 1.99 -7.61 8.51; N 4.68 -6.34 8.50; N 7.67 -2.12 8.50; Al -0.49 0.73 -11.68; Ta 1.20 -6.09 9.95; Ta 3.93 -4.87 9.94; Ru -4.79 5.15 -9.50; Al -6.31 3.07 -9.56; Ru 7.10 0.96 -9.53; Al 2.64 0.93 -11.62; Al -3.44 0.88 -11.41; Ta -2.55 6.21 9.96; Ru 1.19 -1.19 -11.92; Al -0.35 -3.28 -11.62; Ru -2.14 -1.30 -11.83; Ta 6.92 -0.65 9.94; Ru 0.84 2.92 -11.83; Ru -7.77 0.93 -9.50; Al 2.75 -3.14 -11.63; Ru -1.99 2.95 -11.88; Al -3.33 7.29 -9.56; Al -0.45 5.09 -11.41; Ta 6.68 -3.53 10.00; Ru 4.36 -1.07 -11.77; Al -3.47 -3.49 -11.68; Ru -4.98 -1.27 -11.88; Ru 1.37 -5.29 -11.77; Ru 4.17 3.03 -11.92; Al 5.73 1.08 -11.63; Al 5.63 -3.26 -11.40; Al -3.36 5.14 -11.63; Ta 3.70 -7.75 10.00; Ru -4.86 3.06 -11.86; Al -6.34 0.92 -11.63; Ru 4.20 -5.37 -11.86; Al 2.65 -7.47 -11.40; Ru 7.18 -1.15 -11.86; Ru -1.88 7.28 -11.86"}, "run_times": ["relaxations with the learned potential PET-MAD, which propose the guest's sites, 3 runs (128 to 284 atoms): 138 to 462 s each on 16 vCPUs (AMD EPYC).", "r²SCAN relaxation, 3 runs (128 to 129 atoms): 128 to 327 s each on 8 vCPUs (AMD EPYC, Intel Xeon).", "r²SCAN single point, with a search for lower electronic states, in the DFT code, 11 runs (128 to 285 atoms): 37 to 447 s each on one H200.", "PBEsol stresses of the perfect crystal, for its lattice, in the DFT code (2 atoms): 5 s on 16 vCPUs (AMD EPYC).", "PBEsol single point, with a search for lower electronic states, in the DFT code (129 atoms): 129 s on 16 vCPUs (AMD EPYC).", "PBEsol single point, with a search for lower electronic states, in the DFT code, 7 runs (128 to 285 atoms): 22 to 67 s each on one H200.", "RPBE stresses of the perfect crystal, for its lattice, in the DFT code (2 atoms): 5 s on 16 vCPUs (AMD EPYC).", "RPBE single point, with a search for lower electronic states, in the DFT code (129 atoms): 198 s on 16 vCPUs (AMD EPYC).", "RPBE single point, with a search for lower electronic states, in the DFT code (128 atoms): 24 s on one H100.", "r²SCAN relaxation, 8 runs (284 to 285 atoms): 19 to 48 s each on one H200.", "r²SCAN relaxation, 7 runs (284 to 285 atoms): 782 to 1,006 s each on 16 vCPUs (AMD EPYC).", "r²SCAN single point, with a search for lower electronic states, in the DFT code, 3 runs (285 atoms): 2,027 to 2,536 s each on 32 vCPUs (AMD EPYC, Intel Xeon).", "RPBE single point, with a search for lower electronic states, in the DFT code, 6 runs (284 to 285 atoms): 50 to 101 s each on one H200."]}